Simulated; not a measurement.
{"material": "amorphous Si₈₄Sr₁₆ oxide", "family": "silicate glasses and oxynitrides", "design": {"base": "Si", "second": "Sr", "second_percent": 16, "third": null, "third_percent": 0, "fourth": null, "fourth_percent": 0, "nitrogen": 0}, "nominal_atomic_percent": {"O": 64.79, "Si": 29.58, "Sr": 5.63}, "method": "One cell of this glass, which learned potentials quenched from the melt and DFT then relaxed. One cell's values scatter about the glass's. Springs kept the hot anions from pairing. So fast a quench leaves more disorder than a real glass has, and the composition may really crystallise or unmix. VASP then calculated the cells in r²SCAN+rVV10 at one k-point, without spin. A cell counts as relaxed if no force is over 0.15 eV/Å. A learned potential proposes how the ions follow a strain or a field, and directions in which it slides are pinned. That can leave one cell's modulus a fifth too high. The moduli are Voigt's averages, an upper bound. Neighbours are counted within 1.32 times the cation's usual distance to its three nearest anions, and their means are over the cations. The mean bond length averages each kind of bond's median. The formation energy is from the elements' crystals and molecules, whose runs had their own cutoff and k-meshes, with no correction. The electrons' responses are plain r²SCAN's. The spectrum is of independent electrons on a finer mesh, with the empty bands raised by HSE06's shift. Tauc's line is fitted where α is 30,000 to 200,000 per cm, and no gap is given where it ends well below the cells' lowest transitions. The index is at 633 nm, from ε∞ in a finite field, with that spectrum's dispersion.", "check_against_measurements": {"summary": "Against measurements on dense films and bulk glasses of oxides and oxynitrides, this method's mean error, and its root-mean-square error in a change, were: density 1% low and 5% (45 cases); Young's modulus 18% low and 21% (29 cases); index 1% high and 3% (34 cases); dielectric constant κ 3% low and 37% (76 cases); Tauc gap 13% low and 23% (31 cases, and 1 with no value). Over amorphous materials of all sorts, they were 1% high and 2% for 50 bond lengths, and 1% high and 13% for 53 coordination numbers. No formation energy or thermal conductivity was compared.", "properties": {"density": {"bar": "met", "least_change_taken_as_resolved": "12%"}, "Young's modulus": {"bar": "missed, with an error in a change of 21% (23% among films), against a bar of 11% and 64% for predicting no change", "least_change_taken_as_resolved": "26%"}, "refractive index": {"bar": "missed, with an error in a change of 4.1% among films, against a bar of 3.5% and 19% for predicting no change", "least_change_taken_as_resolved": "7%"}, "dielectric constant κ": {"bar": "missed, with an error in a change of 37% (45% among films), against a bar of 15% and 90% for predicting no change", "least_change_taken_as_resolved": "57%"}, "Tauc gap": {"bar": "missed, with an error in a change of 23%, against a bar of 9% and 39% for predicting no change", "least_change_taken_as_resolved": "26%"}, "mean bond length": {"bar": "missed, with an error in a change of 2.7% among films, against a bar of 2% and 22% for predicting no change", "least_change_taken_as_resolved": "4%"}, "mean coordination number": {"bar": "missed, with an error in a change of 13% (15% among films), against a bar of 10% and 69% for predicting no change", "least_change_taken_as_resolved": "17%"}}}, "atoms_in_the_cell": {"O": 64, "Si": 29, "Sr": 6}, "density_g_per_cm3": 2.616, "youngs_modulus_gpa": 68.859, "mean_coordination": 4.286, "mean_bond_length_angstrom": 1.841, "formation_energy_ev_per_atom": -3.046, "bulk_modulus_gpa": 37.246, "shear_modulus_gpa": 28.887, "failures": [], "structure_from_the_learned_potential": {"cubic_cell_side_angstrom": 11.496, "positions_angstrom": {"O": [[1.574, 4.203, 6.474], [3.536, 0.514, 7.59], [6.967, 9.437, 9.577], [7.823, 1.304, 8.911], [5.819, 5.072, 4.195], [5.58, 3.417, 6.232], [9.936, 10.299, 6.177], [3.937, 9.39, 8.035], [2.381, 10.728, 9.748], [1.139, 0.395, 3.364], [8.856, 1.07, 6.47], [9.488, 8.66, 9.563], [9.301, 2.963, 0.67], [0.364, 8.829, 5.48], [11.117, 2.669, 3.594], [7.566, 6.901, 9.09], [6.477, 1.732, 11.178], [10.176, 2.343, 8.284], [5.389, 0.377, 4.51], [9.284, 7.128, 2.132], [3.901, 8.433, 5.607], [2.766, 6.265, 5.105], [7.86, 7.91, 0.033], [10.055, 0.335, 4.079], [4.573, 7.114, 3.32], [10.739, 4.934, 2.298], [9.37, 7.751, 5.624], [7.806, 10.84, 4.728], [2.481, 8.474, 3.383], [11.428, 9.328, 8.024], [5.634, 7.603, 7.444], [3.48, 3.737, 4.802], [7.825, 3.674, 10.06], [2.042, 5.644, 8.757], [5.699, 2.709, 8.846], [5.85, 9.547, 3.464], [8.594, 5.476, 0.259], [11.016, 1.736, 10.678], [11.404, 6.451, 6.659], [1.622, 8.181, 10.275], [4.948, 11.129, 9.684], [1.223, 3.239, 1.529], [6.382, 10.67, 0.334], [9.769, 11.251, 8.717], [1.061, 3.217, 8.93], [9.002, 5.564, 4.273], [5.907, 9.96, 6.216], [7.029, 7.289, 4.482], [4.144, 0.653, 2.186], [7.679, 5.964, 6.639], [1.227, 4.632, 3.863], [1.846, 10.076, 0.774], [0.936, 11.289, 6.377], [6.735, 6.42, 1.98], [11.165, 7.035, 3.905], [5.668, 5.213, 8.217], [11.404, 10.179, 10.526], [5.437, 2.674, 3.536], [10.854, 0.889, 1.639], [6.811, 0.937, 2.197], [10.385, 4.261, 10.121], [4.793, 8.774, 10.996], [8.702, 0.485, 0.278], [3.542, 3.645, 7.967]], "Si": [[11.091, 2.884, 9.491], [7.103, 0.587, 0.652], [5.108, 3.724, 4.692], [9.162, 1.101, 8.053], [2.034, 4.226, 8.047], [4.87, 8.894, 6.786], [9.142, 11.413, 5.353], [8.269, 6.635, 5.281], [5.404, 1.127, 3.036], [3.357, 7.581, 4.343], [2.221, 4.751, 5.088], [0.011, 10.056, 6.52], [6.944, 2.338, 9.759], [7.959, 8.237, 9.943], [6.238, 10.455, 4.673], [6.677, 6.418, 7.811], [9.017, 4.112, 11.056], [6.048, 6.497, 3.466], [11.207, 1.105, 3.253], [5.72, 9.973, 10.505], [0.401, 3.834, 2.722], [3.64, 10.931, 8.7], [8.073, 6.738, 1.121], [9.969, 1.495, 0.442], [1.507, 9.717, 10.731], [5.123, 3.724, 7.762], [10.497, 9.931, 9.223], [10.066, 6.102, 3.15], [10.997, 7.432, 5.52]], "Sr": [[0.505, 9.474, 2.878], [2.111, 1.13, 0.996], [4.211, 9.488, 1.821], [2.741, 0.899, 5.452], [3.667, 7.275, 9.471], [11.471, 6.797, 8.95]]}}, "structure_relaxed_by_dft": {"cubic_cell_side_angstrom": 11.448, "positions_angstrom": {"O": [[1.525, 4.15, 6.374], [3.531, 0.532, 7.581], [6.924, 9.408, 9.511], [7.72, 1.264, 8.854], [5.862, 5.068, 4.201], [5.588, 3.358, 6.21], [9.913, 10.24, 6.142], [3.932, 9.361, 8.048], [2.342, 10.699, 9.722], [1.186, 0.434, 3.359], [8.774, 1.041, 6.423], [9.442, 8.608, 9.479], [9.263, 2.932, 0.677], [0.404, 8.79, 5.47], [11.095, 2.697, 3.547], [7.502, 6.853, 9.056], [6.456, 1.699, 11.168], [10.061, 2.344, 8.247], [5.406, 0.396, 4.519], [9.268, 7.125, 2.106], [3.847, 8.46, 5.606], [2.716, 6.277, 5.129], [7.837, 7.898, 0.019], [10.044, 0.353, 4.068], [4.533, 7.077, 3.354], [10.71, 4.943, 2.24], [9.362, 7.703, 5.642], [7.801, 10.739, 4.659], [2.444, 8.461, 3.37], [11.415, 9.31, 8.001], [5.586, 7.55, 7.395], [3.509, 3.772, 4.772], [7.781, 3.63, 10.017], [2.03, 5.609, 8.664], [5.602, 2.69, 8.869], [5.77, 9.5, 3.472], [8.517, 5.442, 0.272], [10.97, 1.712, 10.61], [11.396, 6.405, 6.659], [1.609, 8.14, 10.263], [4.905, 11.103, 9.709], [1.204, 3.231, 1.431], [6.377, 10.585, 0.36], [9.705, 11.202, 8.676], [1.022, 3.192, 8.838], [8.963, 5.546, 4.235], [5.908, 9.922, 6.218], [7.017, 7.307, 4.488], [4.167, 0.645, 2.172], [7.636, 5.912, 6.607], [1.3, 4.638, 3.743], [1.821, 10.051, 0.795], [0.934, 11.284, 6.341], [6.699, 6.443, 1.985], [11.14, 7.0, 3.902], [5.606, 5.167, 8.173], [11.327, 10.133, 10.505], [5.445, 2.678, 3.503], [10.843, 0.877, 1.631], [6.84, 0.91, 2.221], [10.332, 4.246, 10.089], [4.773, 8.71, 10.958], [8.694, 0.44, 0.273], [3.488, 3.585, 7.856]], "Si": [[11.016, 2.868, 9.432], [7.103, 0.548, 0.672], [5.135, 3.719, 4.673], [9.071, 1.084, 8.008], [1.99, 4.194, 7.948], [4.844, 8.874, 6.781], [9.111, 11.345, 5.313], [8.249, 6.606, 5.27], [5.421, 1.121, 3.034], [3.314, 7.582, 4.353], [2.216, 4.75, 5.03], [0.041, 10.025, 6.495], [6.878, 2.304, 9.734], [7.915, 8.201, 9.876], [6.219, 10.403, 4.668], [6.624, 6.365, 7.772], [8.963, 4.085, 11.021], [6.029, 6.511, 3.479], [11.195, 1.124, 3.241], [5.695, 9.919, 10.476], [0.419, 3.841, 2.644], [3.617, 10.899, 8.697], [8.038, 6.734, 1.115], [9.947, 1.469, 0.434], [1.481, 9.68, 10.704], [5.073, 3.669, 7.727], [10.447, 9.891, 9.181], [10.038, 6.091, 3.124], [10.991, 7.389, 5.522]], "Sr": [[0.469, 9.457, 2.861], [2.136, 1.119, 0.978], [4.157, 9.456, 1.812], [2.746, 0.948, 5.451], [3.644, 7.198, 9.462], [11.419, 6.752, 8.958]]}}, "run_times": ["melt and quench on the learned potential PET-MAD-S 1.6 (with VASP's single points, to correct its pressure), 6 runs (99 to 102 atoms): 6,354 to 8,133 s each on 4 vCPUs (AMD EPYC).", "r²SCAN+rVV10 relaxation in VASP, 6 runs (99 to 102 atoms): 278 to 2,191 s each on 16 vCPUs (AMD EPYC, Intel Xeon).", "r²SCAN response to a field in VASP, 4 runs (99 to 102 atoms): 876 to 2,063 s each on 16 vCPUs (AMD EPYC, Intel Xeon).", "r²SCAN+rVV10 force constants in VASP, 4 runs (99 to 102 atoms): 522 to 1,499 s each on 16 vCPUs (AMD EPYC).", "r²SCAN+rVV10 elastic constants in VASP, 6 runs (99 to 102 atoms): 697 to 1,445 s each on 16 vCPUs (AMD EPYC, Intel Xeon).", "HSE06 levels in VASP, 4 runs (99 to 102 atoms): 165 to 234 s each on 16 vCPUs (AMD EPYC).", "r²SCAN optical spectrum in VASP, 4 runs (99 to 102 atoms): 609 to 778 s each on 16 vCPUs (AMD EPYC).", "r²SCAN response to a field in VASP (again, by damped steps, as the Born charges had missed their sum rule), 2 runs (99 to 102 atoms): 2,618 to 2,624 s each on 16 vCPUs (AMD EPYC)."]}